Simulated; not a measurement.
{"formula": "MoS2", "space_group": "P6_3/mmc", "property": "a dopant's or impurity's charge states, levels and formation energy", "of": {"defect": "interstitial Cu"}, "series": ["Guests between the atoms in MoS2 (P6_3/mmc)", "Cu between the atoms in different crystals"], "results": {"r²SCAN+rVV10": {"method": {"name": "r²SCAN+rVV10 supercell at one k-point, searched from several starting structures in PBEsol, corrected for its size, and set against HSE06's band edges, with the energies of the states that are stable or nearly so from a larger supercell of 114 atoms at four k-points", "program": "VASP 6.6.1 for the supercells and the alignment of the band edges, and our DFT code for the host's permittivities, gap in HSE06 and competing phases, with our own scripts for the search, the relaxations and the size correction", "known_error": "As it's run here, against 10 measured levels of interstitials (all in Si or Ge), this method was 0.08 eV off on average, or 7% of the gap (18% at worst), where guessing mid-gap is 27% off. Any that it didn't find in the gap (2) count as at its edge. That passed our mark. The tests of the method as it's run here weren't blind: the calculation, and our rules for which values count, were refined after results on those cases had been seen, though nothing was fitted to them. Formation energies were checked only for 8 interstitial 3d metals in Si, and were 0.43 eV (16%) from measured ones on average, and mostly too low.", "formation_energies": "They are VASP's, all lowered by 0.02 eV, which is our DFT code's difference from it on single points at a charge of +1, each with its own elements. That is because VASP's PAW files here are lighter."}, "values": {"host_band_gap_in_HSE06_eV": 1.48, "stable_charges": [1, 0], "transition_levels": [{"charges": "+1/0", "above_valence_band_eV": 1.44, "below_conduction_band_eV": 0.04, "kind": "probably a shallow donor"}], "formation_energy_with_fermi_level_at_valence_band_top_eV": {"+1": 0.15, "0": 1.59, "-1": 3.24}, "formation_energy_with_fermi_level_in_mid_gap_eV": 0.89, "growth_for_these_energies": {"favours_the_defect": "most", "chemical_potentials_from_elements_at_0_K_eV": {"Cu": 0.0}, "in_equilibrium_with": ["elemental Cu"]}, "unpaired_electrons": {"+1": 0, "0": 1}}, "bader_charges": {"method": "Bader's partition of r²SCAN+rVV10's density in our DFT code, on VASP's structures and spins, in units of e. They are usually much smaller than formal charges.", "by_the_cell's_charge": {"+1": {"guest": 0.59, "nearest_neighbours": [{"element": "S", "count": 4, "mean_charge": -0.73, "in_the_perfect_crystal": -0.66}]}, "0": {"guest": 0.57, "nearest_neighbours": [{"element": "S", "count": 4, "mean_charge": -0.74, "in_the_perfect_crystal": -0.66}]}}}, "second_code": {"method": "Our DFT code repeated the stable states in r²SCAN+rVV10 as single points on VASP's structures and spins, with its own PAW files and its own energies of the elements. It then searched each for a lower electronic state, with the spin free and the atoms held. The structures, the band edges, any change in a larger supercell and any hydrogen-like estimate are taken from the first calculation, so those aren't checked.", "levels_above_valence_band": {"(+1/0)": {"VASP_eV": 1.44, "dft_eV": 1.44, "difference_as_percent_of_the_gap": 0.1}}, "formation_energy_from_the_elements_in_mid_gap": {"VASP_eV": 0.91, "dft_eV": 0.89, "difference_as_percent": -2.0}, "search_by_charge": {"+1": "It found no state more than 0.05 eV lower.", "0": "It found no state more than 0.05 eV lower."}}}, "HSE06": {"method": {"name": "HSE06 supercell at one k-point, with the atoms relaxed from where r²SCAN+rVV10 left them after a search in PBEsol, and corrected for its size, with r²SCAN+rVV10's changes of energy in a larger supercell of 114 atoms at four k-points", "program": "Our DFT code, after the semilocal runs in VASP 6.6.1, with our own scripts for the search, the relaxations and the size correction", "known_error": "As it's run here, against 9 measured levels of interstitials (all in Si or Ge), this method was 0.13 eV off on average, or 12% of the gap (28% at worst), where guessing mid-gap is 26% off. Any that it didn't find in the gap (2) count as at its edge. That missed our pass mark, since it lacked over a fifth of the levels. It gave no value for 1 more. The tests of the method as it's run here weren't blind: the calculation, and our rules for which values count, were refined after results on those cases had been seen, though nothing was fitted to them."}, "values": {"host_band_gap_eV": 1.35, "stable_charges": [1, 0], "transition_levels": [{"charges": "+1/0", "above_valence_band_eV": 1.22, "below_conduction_band_eV": 0.13, "doubt": "One of its states may have a widely spread carrier, so it is less sure"}]}}, "DD-RSH-CAM": {"method": {"name": "DD-RSH-CAM supercell at one k-point, with the atoms relaxed from where r²SCAN+rVV10 left them after a search in PBEsol, and corrected for its size, with r²SCAN+rVV10's changes of energy in a larger supercell of 114 atoms at four k-points", "program": "Our DFT code, after the semilocal runs in VASP 6.6.1, with our own scripts for the search, the relaxations and the size correction", "known_error": "As it's run here, against 9 measured levels of interstitials (all in Si or Ge), this method was 0.23 eV off on average, or 20% of the gap (54% at worst), and mostly too high, where guessing mid-gap is 26% off. Any that it didn't find in the gap (2) count as at its edge. That missed our pass mark, since it lacked over a fifth of the levels. It gave no value for 1 more. The tests of the method as it's run here weren't blind: the calculation, and our rules for which values count, were refined after results on those cases had been seen, though nothing was fitted to them."}, "values": {"host_band_gap_eV": 1.38, "stable_charges": [1, 0], "transition_levels": [{"charges": "+1/0", "above_valence_band_eV": 1.19, "below_conduction_band_eV": 0.19, "doubt": "One of its states may have a widely spread carrier, so it is less sure"}]}}}, "agreement": "The functionals r²SCAN+rVV10, HSE06 and DD-RSH-CAM agree that this defect can turn positive (a donor level), and that it is stable at a charge of +1 and 0. A level counts here however deep it is, and needn't dope the crystal. The one level that can be compared is (+1/0): r²SCAN+rVV10, HSE06 and DD-RSH-CAM put it 97%, 90% and 86% of the way up their gaps, and differ by 11% of the gap. These results aren't independent: the hybrids start from r²SCAN+rVV10's structures and spins, or from each other's, and try no other charge, and r²SCAN+rVV10 takes HSE06's band edges.", "formation_energy_from_the_elements_in_mid_gap": {"about": "The guest comes from its element at 0 K, and any atom that it replaces returns to its own, so no compound limits their chemical potentials. The Fermi level is in the middle of HSE06's gap, and each method has its own lowest charge there. The elements have r²SCAN's structures and magnetic orders in each method, but for weak moments and moves worth under 0.05 eV, and any change that r²SCAN found in a larger supercell is added in each. Unless it's noted otherwise, the r²SCAN and rev-vdW-DF2 values are VASP's, shifted by our DFT code's difference from it on single points in r²SCAN. The HSE06 value comes from the same code and supercells as its levels, with no dispersion forces. The rev-vdW-DF2 value comes from single points in VASP on r²SCAN's structures and spins, at each charge within 0.5 eV of the lowest in r²SCAN. HSE06's and rev-vdW-DF2's formation energies haven't been checked against measurements.", "r²SCAN+rVV10": {"program": "VASP, shifted towards our DFT code", "charge": 1, "energy_eV": 0.89}, "HSE06": {"program": "our DFT code", "charge": 1, "energy_eV": 0.89, "by_charge_with_fermi_level_at_valence_band_top_eV": {"+1": 0.22, "0": 1.44}}, "rev-vdW-DF2": {"program": "VASP, shifted towards our DFT code", "charge": 1, "energy_eV": 1.03}, "agreement": {"on_the_sign": "they agree", "spread_eV": 0.14, "spread_as_percent_of_the_mean_size": 15}}, "explaining_quantities": {"about": "These are for the first supercell, and the charges that came out stable, except those whose energy is only an estimate. Each functional relaxes from the last one's structure, and stops once it's predicted to gain under 8 meV more (16 in r²SCAN, after its first step), so distances may be a few hundredths of an Å off its own minimum, or still the last one's. One k-point can split bonds that should be equal, by as much as 6% for a soft centre in a narrow gap, and so a splitting of that size doesn't show a real distortion. A guest's move off its site may be false too. Orbitals are Kohn–Sham ones at the supercell's one k-point, which misses the band edges, and count from that functional's own valence-band top with no correction for the cell's charge, so they aren't transition levels. The nearest atoms needn't all be bonded.", "host_band_edges_on_r²SCAN+rVV10's_structure_with_the_mean_potentials_aligned": {"r²SCAN+rVV10": {"valence_band_top_eV": 0.0, "conduction_band_bottom_eV": 1.02}, "HSE06": {"valence_band_top_eV": -0.29, "conduction_band_bottom_eV": 1.19}}, "host_static_permittivity_in_r²SCAN_principal_values": [5.8, 14.8, 14.8], "r²SCAN+rVV10": {"moments_and_shares": "within VASP's atomic spheres", "by_charge": {"+1": {"no_atom_moved_in_this_functional": true, "nearest_atoms_Å": {"S": [2.13, 2.23, 2.25, 2.26]}, "largest_move_of_a_host_atom_Å": 0.12, "the_cell's_moment_μB": 0, "highest_filled_orbital": {"eV": -0.31, "percent_on_the_guest": 3}, "lowest_empty_orbital": {"eV": 1.21, "percent_on_the_guest": 3}}, "0": {"no_atom_moved_in_this_functional": true, "nearest_atoms_Å": {"S": [2.12, 2.22, 2.24, 2.25]}, "largest_move_of_a_host_atom_Å": 0.11, "the_cell's_moment_μB": 1, "moment_on_the_guest_μB": 0.02, "highest_filled_orbital": {"eV": 1.14, "percent_on_the_guest": 3}, "lowest_empty_orbital": {"eV": 1.25, "percent_on_the_guest": 1}}}}, "HSE06": {"moments_and_shares": "Hirshfeld's and Voronoi's, in our DFT code", "by_charge": {"+1": {"nearest_atoms_Å": {"S": [2.15, 2.25, 2.26, 2.27]}, "largest_move_of_a_host_atom_Å": 0.13, "the_cell's_moment_μB": 0, "highest_filled_orbital": {"eV": -0.34, "percent_on_the_guest": 2}, "lowest_empty_orbital": {"eV": 1.64, "percent_on_the_guest": 1}}, "0": {"nearest_atoms_Å": {"S": [2.15, 2.24, 2.26, 2.27]}, "largest_move_of_a_host_atom_Å": 0.13, "the_cell's_moment_μB": 1, "moment_on_the_guest_μB": 0.02, "highest_filled_orbital": {"eV": 1.19, "percent_on_the_guest": 2}, "lowest_empty_orbital": {"eV": 1.62, "percent_on_the_guest": 0}}}}, "DD-RSH-CAM": {"moments_and_shares": "Hirshfeld's and Voronoi's, in our DFT code", "by_charge": {"+1": {"nearest_atoms_Å": {"S": [2.16, 2.26, 2.27, 2.28]}, "largest_move_of_a_host_atom_Å": 0.15, "the_cell's_moment_μB": 0, "highest_filled_orbital": {"eV": -0.33, "percent_on_the_guest": 1}, "lowest_empty_orbital": {"eV": 1.64, "percent_on_the_guest": 1}}, "0": {"nearest_atoms_Å": {"S": [2.16, 2.27, 2.28, 2.29]}, "largest_move_of_a_host_atom_Å": 0.17, "the_cell's_moment_μB": 1, "moment_on_the_guest_μB": 0.02, "highest_filled_orbital": {"eV": 1.12, "percent_on_the_guest": 2}, "lowest_empty_orbital": {"eV": 1.64, "percent_on_the_guest": 0}}}}}, "structure": {"host": {"relaxed_in": "r²SCAN+rVV10", "relaxed_by": "our DFT code", "cell": {"a": 3.173, "c": 12.436}, "sites": [["Mo", "2c", "1/3", "2/3", 0.25], ["S", "4f", "1/3", "2/3", 0.6249]], "starting_structure": "a measured one from the Crystallography Open Database"}, "defect_in_r²SCAN+rVV10": {"supercell_vectors_Å": [[9.52, 0.0, 0.0], [4.76, 8.244, 0.0], [0.0, 0.0, 12.436]], "the_16_nearest_atoms_from_the_guest_by_charge_Å": {"+1": [["S", 0.02, 0.0, -2.13], ["S", -1.65, -0.96, 1.15], ["S", 0.03, 1.93, 1.15], ["S", 1.69, -0.95, 1.15], ["Mo", 0.02, 0.0, 2.69], ["S", -3.15, 0.0, -2.05], ["S", -1.57, -2.74, -2.05], ["S", -1.56, 2.75, -2.05], ["S", 1.61, -2.75, -2.05], ["S", 1.61, 2.75, -2.05], ["S", 3.19, 0.0, -2.05], ["S", -3.15, 1.84, 1.16], ["S", 0.03, -3.66, 1.16], ["S", 3.21, 1.84, 1.17], ["Mo", -1.58, -0.92, -3.62], ["Mo", 0.03, 1.86, -3.62]], "0": [["S", 0.02, 0.02, -2.12], ["S", -1.64, -0.94, 1.16], ["S", 1.68, -0.94, 1.16], ["S", 0.02, 1.93, 1.14], ["Mo", 0.02, 0.03, 2.71], ["S", -1.57, -2.73, -2.05], ["S", -3.15, 0.01, -2.05], ["S", 1.61, -2.73, -2.05], ["S", -1.56, 2.77, -2.05], ["S", 1.6, 2.76, -2.05], ["S", 3.19, 0.01, -2.05], ["S", 0.02, -3.65, 1.16], ["S", -3.16, 1.85, 1.16], ["S", 3.21, 1.86, 1.16], ["Mo", -1.58, -0.91, -3.62], ["Mo", 1.62, -0.9, -3.62]]}}}, "notes": {"on all the methods": ["Charges from +3 to −1 were calculated, in a supercell of 54 atoms whose images lie 9.5 Å apart. There, at one mean-value k-point, away from Γ, VASP relaxed 53 defect structures with PBEsol, and then, with r²SCAN+rVV10, the best at each charge that the defect held. A relaxation stops, often at its first step in the second functional, once it is predicted to gain under 4 meV more in the first or 8 meV in the second (16 after its first step), and that gain is counted. One that runs out of steps may have up to 50 meV left. The size correction (after Kumagai and Oba) uses a static permittivity of 5.8 to 14.8 by axis. That correction takes the crystal as uniform, and served for the search's comparisons of sites, structures and spins in PBEsol and r²SCAN+rVV10, and for relaxation energies. For the formation energies and levels it was then replaced, in each functional and supercell, by a like correction for a Gaussian charge in a stack of dielectric slabs, one for each layer, with 0.7 Å of vacuum between them and the same overall permittivities. That includes a dipole across the nearest gap between layers, whose size was matched to the far atoms' potentials. None of the tests against measurements used the slabs. Of the structures in PBEsol, 36 began from random places, at charges of +1, 0 and −1. Where PBEsol left other forms near the best there, the lowest few were relaxed in r²SCAN+rVV10 too. Last, four in PBEsol began from the best structure of a nearby charge. That stage found no clearly lower state that is counted.", "Only its likeliest places and some random ones were calculated, so a lower one may have been missed.", "A guest that takes a host atom's site, and leaves that atom between the others, can count as this defect too, but the search often misses such forms. The values aren't compared with those of the two as separate defects, which may cost less.", "Only the nearest neighbours are listed, so longer bonds may be left out.", "Every value leaves out spin–orbit coupling, which in r²SCAN+rVV10 hardly changes the host's gap.", "The host was relaxed with its symmetry kept. On a coarser k-mesh that both codes took, VASP's gap with the supercell's PAW files differs from our DFT code's in HSE06 by +0.013 eV (+0.9%), and in DD-RSH-CAM by +0.011 eV (+0.7%).", "DD-RSH-CAM's share of exact exchange comes from the electronic permittivity in r²SCAN, and wasn't made self-consistent. Fitted to the screening in the random-phase approximation on r²SCAN's bands, its inverse range is 1.39 Å⁻¹.", "The search can still miss a lower structure. In 91 settled defects of a random sample, twelve further random starting structures at each charge that they held lowered the least energy at some Fermi level by over 0.1 eV in 11, in r²SCAN's first supercell. The median of those falls was 0.4 eV (17% of the gap), and the largest 1.9 eV. Counting unstable charges too, 27 of 424 states fell by over 0.1 eV. This record's values include no such further random structures.", "To scale any error here, 0.1 eV is 6.8% of this crystal's gap in HSE06. The tests and other runs of ours that the methods' notes cite mostly used earlier builds of the programs."], "on r²SCAN+rVV10": ["Aligned by the mean electrostatic potential, HSE06's valence-band top lies 0.29 eV below r²SCAN+rVV10's, and its conduction-band bottom 0.17 eV above r²SCAN+rVV10's, whose gap is 1.02 eV with the supercell's settings. Unless it is said below, a deep level stays put while those edges move, so its depth changes by that edge's shift.", "With r²SCAN+rVV10, VASP also relaxed the states that are stable or nearly so in a larger supercell, of 114 atoms whose images lie 13.8 Å apart, and corrected them likewise. That changed their energies by +0.01 eV at +1, −0.08 eV at 0 and −0.07 eV at −1. In that cell they and the perfect crystal were last relaxed with four k-points in place of one, which by itself changed their energies by up to 0.01 eV, except that a state with a trapped or a widely spread carrier kept one, and takes that change from a state without it. The results include those changes, while the structures are the first cell's. Any other charge takes the change of the nearest one that was repeated. Counting from the valence-band top, the first cell alone gave (+1/0) not settled.", "No negative state was found to be stable in the gap (though the crossing (0/−1) lies only 0.17 eV inside the conduction band). At a charge of 0 the electron has a wide orbital made of the band's own states, so that electron's energy is counted from the conduction-band bottom, and moves with it from r²SCAN to HSE06.", "At a charge of +1, it has 4 S at 2.13 to 2.26 Å. At a charge of 0, with one unpaired electron, it has 4 S at 2.12 to 2.25 Å.", "At a charge of −1 it or the atoms near it can rearrange, but the best such structure that was found misses being stable by 0.17 eV where it comes nearest: it has 6 S at 2.38 to 2.42 Å.", "Each layer's mean position in its plane was held, since in a supercell one defect can make whole layers slide, as it couldn't in a large crystal. Where Cu has a partly filled d or f shell, its levels are less sure, since r²SCAN misplaces such a shell.", "These further numbers aren't settled. At a charge of 0 the search for a trapped electron found one that is bound by 0.09 eV, but only 21% of it lies on its leading atom. The distortion that traps the electron costs 0.16 eV, so that its light would peak at 1.23 eV.", "The level (+1/0) is probably shallow, since nearly all of its depth is the correction for the cell's size.", "The chemical potentials rest on energies at 0 K in r²SCAN+rVV10, by our DFT code, of the elements, the host and any competing phases, each relaxed within its symmetry and searched for lower magnetic states in small cells. Those phases were picked from lists of known and predicted crystals by earlier calculations and learned potentials' estimates, so one may have been missed. Unmeasured cells that seem to be only the host with a little of the guest weren't counted."], "on HSE06": ["Our DFT code then relaxed the perfect cell and three of the defect's structures in HSE06, on the same lattice but without dispersion forces. The perfect cell's atoms moved by up to 0.02 Å, which gained 0.14 eV, and the defect's structures were given the same moves beforehand. The valence-band top and the gap of 1.35 eV are HSE06's by our DFT code for the crystal's own cell, whose atoms were relaxed likewise, but on a k-mesh and with its symmetry kept. That narrowed the gap by 0.13 eV.", "At each structure's end our DFT code searched for a lower electronic state, with the net spin free. The atoms were held in that search, so it can miss a state that is lower only once they have moved. For the states that count it found none more than 0.03 eV lower.", "With r²SCAN+rVV10, VASP also relaxed the states that are stable or nearly so in a larger supercell, of 114 atoms whose images lie 13.8 Å apart, and corrected them likewise. That changed their energies by +0.01 eV at +1, −0.08 eV at 0 and −0.07 eV at −1. In that cell they and the perfect crystal were last relaxed with four k-points in place of one, which by itself changed their energies by up to 0.01 eV, except that a state with a trapped or a widely spread carrier kept one, and takes that change from a state without it. HSE06 wasn't run in that cell, and its energies at those charges are given the same changes. Any other charge takes the change of the nearest one that was repeated.", "As the Fermi level rises through the gap, the defect's charge goes from +1 to 0. (+1/0) lies 1.22 eV above the valence-band top and 0.13 eV below the conduction-band bottom. No negative state was found to be stable in the gap (though the crossing (0/−1) lies only 0.33 eV inside the conduction band).", "Counting from the valence-band top, the study from r²SCAN+rVV10's energies, in HSE06's gap of 1.48 eV on r²SCAN's structure, has (+1/0) at 1.44 eV.", "At a charge of +1, it has 4 S at 2.15 to 2.27 Å. At a charge of 0, with one unpaired electron and 47% of the atoms' spin on one Mo, it has 4 S at 2.15 to 2.27 Å.", "At a charge of −1 it can rearrange, but the best such structure that was found misses being stable by 0.33 eV where it comes nearest: it has 6 S at 2.41 to 2.44 Å.", "The defect's own relaxation in HSE06 gained 0.01 eV at +1, 0.04 eV at 0 and 0.01 eV at −1.", "Each layer's mean position in its plane was held, since in a supercell one defect can make whole layers slide, as it couldn't in a large crystal. Where Cu has a partly filled d or f shell, its levels are less sure, since its starting structures and spins come from semilocal functionals, and a hybrid too can misplace such a shell."], "on DD-RSH-CAM": ["Our DFT code then relaxed the perfect cell and three of the defect's structures in DD-RSH-CAM, on the same lattice but without dispersion forces. The perfect cell's atoms moved by up to 0.02 Å, which gained 0.14 eV, and the defect's structures were given the same moves beforehand. The valence-band top and the gap of 1.38 eV are DD-RSH-CAM's by our DFT code for the crystal's own cell, whose atoms were relaxed likewise, but on a k-mesh and with its symmetry kept. That narrowed the gap by 0.11 eV. DD-RSH-CAM's share of exact exchange falls from 100% at short range to 8% at long range, which is the inverse of the crystal's electronic permittivity, and is half way between at 0.3 Å. Where a band edge is made of d levels whose shell isn't full, DD-RSH-CAM's gap can be far too wide: by 1 to 3 eV in the monoxides from MnO to NiO (Liu et al., 2020, J. Phys.: Condens. Matter 32, 015502). In our tests it is 0.7 eV too wide in TiO₂, whose shell is empty, and in LiCoO₂, whose cobalt has no moment, it is 6.5 eV where HSE06 gives 4.2.", "At each structure's end our DFT code searched for a lower electronic state, with the net spin free. The atoms were held in that search, so it can miss a state that is lower only once they have moved. For the states that count it found none more than 0.03 eV lower.", "With r²SCAN+rVV10, VASP also relaxed the states that are stable or nearly so in a larger supercell, of 114 atoms whose images lie 13.8 Å apart, and corrected them likewise. That changed their energies by +0.01 eV at +1, −0.08 eV at 0 and −0.07 eV at −1. In that cell they and the perfect crystal were last relaxed with four k-points in place of one, which by itself changed their energies by up to 0.01 eV, except that a state with a trapped or a widely spread carrier kept one, and takes that change from a state without it. DD-RSH-CAM wasn't run in that cell, and its energies at those charges are given the same changes. Any other charge takes the change of the nearest one that was repeated.", "As the Fermi level rises through the gap, the defect's charge goes from +1 to 0. (+1/0) lies 1.19 eV above the valence-band top and 0.19 eV below the conduction-band bottom. No negative state was found to be stable in the gap (though the crossing (0/−1) lies only 0.14 eV inside the conduction band).", "Counting from the valence-band top, the study from r²SCAN+rVV10's energies, in HSE06's gap of 1.5 eV, has (+1/0) at 1.44 eV. That puts (+1/0) 0.04 eV below HSE06's conduction-band bottom.", "At a charge of +1, it has 4 S at 2.16 to 2.28 Å. At a charge of 0, with one unpaired electron and 49% of the atoms' spin on one Mo, it has 4 S at 2.16 to 2.29 Å.", "At a charge of −1 it can rearrange, but the best such structure that was found misses being stable by 0.14 eV where it comes nearest: it has 6 S at 2.41 to 2.44 Å.", "The defect's own relaxation in DD-RSH-CAM gained 0.03 eV at +1, 0.07 eV at 0 and 0.02 eV at −1.", "The following capture's numbers are only for information, and aren't settled, since a carrier has a wide orbital, which so small a cell confines. At a charge of 0 the defect can capture a hole from the valence-band top, which frees 1.19 eV. The atoms then move, by 1.0 amu^½ Å in mass-weighted distance, and give 0.06 eV to phonons, so the emission peaks at 1.13 eV. They relax too little within the cell for the phonons' energy to be told from noise, but by a classical estimate the band is 0.13 eV wide at half its height at 300 K. As it came, that energy is 36 meV, for a Huang–Rhys factor of 1.7, which is only for information. The two states' parabolas cross 5.4 eV up, which is the classical barrier to capture without light. Any error in DD-RSH-CAM's gap passes into these energies.", "Each layer's mean position in its plane was held, since in a supercell one defect can make whole layers slide, as it couldn't in a large crystal. Where Cu has a partly filled d or f shell, its levels are less sure, since its starting structures and spins come from semilocal functionals, and a hybrid too can misplace such a shell."]}, "run_times": ["HSE06 single point, with a search for lower states, in our DFT code (54 atoms): 16 s on one H100.", "HSE06 relaxation, with a search for lower states, in our DFT code, 2 runs (54 to 55 atoms): 13 to 39 s each on one H100.", "HSE06 band edges of the host in our DFT code, 2 runs (6 atoms): 10 to 11 s each on 16 vCPUs (AMD EPYC).", "HSE06 relaxation of the host's own cell in our DFT code (6 atoms): 13 s on 8 vCPUs (AMD EPYC).", "HSE06 relaxation, with a search for lower states, in our DFT code, 2 runs (55 atoms): 20 to 27 s each on one H200.", "DD-RSH-CAM single point, with a search for lower states, in our DFT code, 2 runs (54 to 55 atoms): 17 to 32 s each on one H100.", "DD-RSH-CAM relaxation, with a search for lower states, in our DFT code, 4 runs (54 to 55 atoms): 18 to 52 s each on one H100.", "DD-RSH-CAM band edges of the host in our DFT code, 2 runs (6 atoms): 11 s each on 16 vCPUs (AMD EPYC).", "DD-RSH-CAM relaxation of the host's own cell in our DFT code (6 atoms): 11 s on 8 vCPUs (AMD EPYC).", "HSE06 single point of a reference in our DFT code (1 atoms): 14 s on 8 vCPUs (AMD EPYC).", "r²SCAN+rVV10 single point, with a search for lower states, in our DFT code, 3 runs (54 to 55 atoms): 57 to 238 s each on 8 vCPUs (AMD EPYC, Intel Xeon).", "r²SCAN+rVV10 single point of a reference in our DFT code (1 atoms): 3 s on 8 vCPUs (AMD EPYC)."]}